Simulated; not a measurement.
{"material": "monolayer MoSe₂ on Ir(110)", "family": "contacts to monolayer semiconductors", "design": {"channel": "MoSe2", "contact": "Ir", "face": "(110)"}, "system": "monolayer MoSe₂ on Ir(110)", "channel": "MoSe₂", "contact": "Ir", "contact_structure": "fcc", "contact_face": "(110)", "method": "One unstrained sheet on a slab of the contact, relaxed in r²SCAN+rVV10 by our DFT code, with 0.1 eV of Gaussian smearing, from a structure that the learned potential PET-MAD had chosen and relaxed. The Fermi level and the electrostatic potential are from r²SCAN+rVV10 single points in our DFT code. The work of separation is from r²SCAN+rVV10 single points on the whole and its two parts, in our DFT code. The free sheet's HSE06 band edges, from our DFT code, with corrections for spin–orbit coupling and the k-mesh from r²SCAN+rVV10 in VASP 6.6.1 (our patched build), are placed by the electrostatic potential at the sheet's innermost atoms. The values are the cells' weighted mean. The sheet can shift the work function even of this contact's underside, so that is taken from a single point on each bare slab, with the contact's atoms left in place, in r²SCAN+rVV10 in our DFT code. The change in the vacuum level is counted from that bare underside too, so it includes any change that the sheet makes by moving the contact's top atoms.", "check_against_measurements": {"summary": "Against published spectra of 18 monolayers on clean conductors (such as those of Bruix et al.), hole barriers were 0.20 eV off (root mean square, and 0.64 at worst), and the change from one channel to another 0.13 eV off, while three monolayer transistors' electron barriers (Xing et al. and Liu et al.) were 0.16 to 0.63 eV under the calculated ones. The change from one contact to another is much less sure: in those spectra it was 0.23 eV off, no better than predicting no change (0.20), and in devices, mostly of thicker flakes that were calculated as one sheet, it was 0.34 eV off against 0.42, a gain that rests on one laboratory's series, with only 5 of 14 large calculated changes measured at half their size or more. One more measured contact gave no result, as its relaxation didn't settle. A later comparison, with one spectrum each of MoSSe, WSSe, PtTe₂, phosphorene, arsenene and PbI₂ (such as that of Sakano et al.), was worse: their hole barriers were 0.38 eV off (0.73 for phosphorene), and a change of channel 0.41 eV, against 0.73 for predicting none. Beyond those, only the dichalcogenides of Mo and W, PtSe₂, InSe and GaSe were compared. The other properties, the metallic compounds and most of the other contacts weren't.", "properties": {"electron barrier": {"bar": "missed, with an error of 0.23 eV in a change of contact in spectra, against 0.20 for predicting no change, though it met the bar in devices and, over all the spectra, for a change of channel", "least_change_taken_as_resolved": "0.45 eV"}, "hole barrier": {"bar": "missed, with an error of 0.23 eV in a change of contact in spectra, against 0.20 for predicting no change, though it met the bar in devices and, over all the spectra, for a change of channel", "least_change_taken_as_resolved": "0.45 eV"}}, "failed": {"a barrier's change between two contacts, against spectra": "an error in a change of 0.23 eV, against a bar of 0.40 and 0.20 for predicting no change, though it beat that against devices"}}, "limits": "This is an ideal, clean and static contact to an undoped sheet, unlike a metal that is evaporated straight onto one. The free sheet's edges are moved rigidly, which leaves out the contact's screening of the gap and the mixing of their states. Barriers read from transistors can be far lower. Only pure Fe, Co and Ni have spin, and no charge density wave is looked for, though a contact's free top layer can relax into one. A thin slab's work function and the change in its vacuum level swing with its thickness, and the sheet can settle differently on each slab. Here the two slabs' changes are 0.05 eV apart (1.0% of the work function).", "caution": "Some of these results are doubtful; see the notes after them.", "definitions": "The electron barrier is the sheet's conduction edge less the Fermi level, and the hole barrier the Fermi level less its valence edge. The spacing is between the two facing planes of atoms. The work of separation parts the two without letting either relax.", "free_sheet": {"structure": "2H", "lattice_A": [3.304, 3.304], "ionisation_energy_eV": 5.622, "electron_affinity_eV": 3.817}, "values": {"electron_barrier_eV": 0.894, "hole_barrier_eV": 0.911, "work_function_of_slab_underside_eV": 5.091, "vacuum_level_change_on_adding_sheet_eV": -0.441, "rigid_work_of_separation_J_per_m2": 1.481, "spacing_between_outer_planes_A": 2.327}, "cells": [{"contact_thickness": "6 planes", "contact_strains": [0.0414, -0.0294], "area_A2": 94.52, "weight": 0.5, "values": {"electron_barrier_eV": 0.861, "hole_barrier_eV": 0.944, "work_function_of_slab_underside_eV": 5.084, "vacuum_level_change_on_adding_sheet_eV": -0.466, "rigid_work_of_separation_J_per_m2": 1.537, "spacing_between_outer_planes_A": 2.336}, "largest_force_eV_per_A": 0.034, "structure_from_learned_potential": {"cell_A": [[-1.652, 8.583, 0.0], [-9.911, -5.722, 0.0], [0.0, 0.0, 26.26]], "symbols": ["Mo", "Se", "Se", "Mo", "Se", "Se", "Mo", "Se", "Se", "Mo", "Se", "Se", "Mo", "Se", "Se", "Mo", "Se", "Se", "Mo", "Se", "Se", "Mo", "Se", "Se", "Mo", "Se", "Se", "Mo", "Se", "Se", "Ir", "Ir", "Ir", "Ir", "Ir", "Ir", "Ir", "Ir", "Ir", "Ir", "Ir", "Ir", "Ir", "Ir", "Ir", "Ir", "Ir", "Ir", "Ir", "Ir", "Ir", "Ir", "Ir", "Ir", "Ir", "Ir", "Ir", "Ir", "Ir", "Ir", "Ir", "Ir", "Ir", "Ir", "Ir", "Ir", "Ir", "Ir", "Ir", "Ir", "Ir", "Ir", "Ir", "Ir", "Ir", "Ir", "Ir", "Ir", "Ir", "Ir", "Ir", "Ir", "Ir", "Ir"], "positions_A": [[-13.384, 0.324, 17.572], [-13.382, 2.238, 19.224], [-13.373, 2.238, 15.923], [-15.025, 3.17, 17.557], [-15.016, 5.093, 19.173], [-15.059, 5.093, 15.792], [-10.087, 0.359, 17.545], [-10.093, 2.234, 19.234], [-10.111, 2.256, 15.872], [-11.725, 3.199, 17.563], [-11.736, 5.12, 19.189], [-11.67, 5.133, 15.894], [-13.38, 6.066, 17.503], [-13.37, 7.943, 19.196], [-13.402, 8.032, 15.875], [-8.447, 3.169, 17.563], [-8.421, 5.057, 19.26], [-8.342, 5.04, 15.89], [-10.027, 6.028, 17.565], [-10.073, 7.949, 19.201], [-10.075, 7.938, 15.93], [-5.129, 3.144, 17.529], [-5.099, 5.034, 19.225], [-5.133, 5.065, 15.928], [-6.763, 5.994, 17.604], [-6.748, 7.934, 19.233], [-6.733, 7.859, 15.902], [-8.401, 8.86, 17.55], [-8.424, 10.778, 19.196], [-8.48, 10.746, 15.896], [-2.348, 5.982, 13.506], [-7.032, 4.514, 13.522], [-3.145, 3.488, 13.483], [-7.641, 1.937, 13.522], [-3.831, 0.99, 13.488], [0.06, -0.058, 13.51], [-8.434, -0.638, 13.517], [-4.602, -1.517, 13.515], [-9.241, -3.214, 13.52], [-2.279, -0.808, 12.275], [-6.907, -2.376, 12.257], [-4.699, 5.26, 12.273], [-9.268, 3.656, 12.281], [-5.425, 2.72, 12.27], [-1.556, 1.734, 12.27], [-9.975, 1.101, 12.259], [-6.146, 0.164, 12.254], [-0.825, 4.284, 12.252], [-3.854, 0.954, 10.921], [-8.443, -0.636, 10.921], [-4.588, -1.59, 10.921], [-9.177, -3.179, 10.921], [-6.974, 4.45, 10.921], [-3.12, 3.497, 10.921], [-1.652, 8.583, 10.921], [-7.708, 1.907, 10.921], [-2.386, 6.04, 10.921], [-5.414, 2.702, 9.555], [-10.003, 1.113, 9.555], [-6.148, 0.159, 9.555], [-0.826, 4.292, 9.555], [-6.883, -2.384, 9.555], [-4.68, 5.245, 9.555], [-1.56, 1.748, 9.555], [-9.269, 3.656, 9.555], [-2.294, -0.795, 9.555], [-6.974, 4.45, 8.157], [0.0, 0.0, 8.157], [-7.708, 1.907, 8.157], [-2.386, 6.04, 8.157], [-8.443, -0.636, 8.157], [-4.588, -1.59, 8.157], [-3.12, 3.497, 8.157], [-9.177, -3.179, 8.157], [-3.854, 0.954, 8.157], [-6.883, -2.384, 7.0], [-1.56, 1.748, 7.0], [-9.269, 3.656, 7.0], [-2.294, -0.795, 7.0], [-10.003, 1.113, 7.0], [-6.148, 0.159, 7.0], [-4.68, 5.245, 7.0], [-0.826, 4.292, 7.0], [-5.414, 2.702, 7.0]]}, "structure_after_dft": {"cell_A": [[-1.652, 8.583, 0.0], [-9.911, -5.722, 0.0], [0.0, 0.0, 26.26]], "symbols": ["Mo", "Se", "Se", "Mo", "Se", "Se", "Mo", "Se", "Se", "Mo", "Se", "Se", "Mo", "Se", "Se", "Mo", "Se", "Se", "Mo", "Se", "Se", "Mo", "Se", "Se", "Mo", "Se", "Se", "Mo", "Se", "Se", "Ir", "Ir", "Ir", "Ir", "Ir", "Ir", "Ir", "Ir", "Ir", "Ir", "Ir", "Ir", "Ir", "Ir", "Ir", "Ir", "Ir", "Ir", "Ir", "Ir", "Ir", "Ir", "Ir", "Ir", "Ir", "Ir", "Ir", "Ir", "Ir", "Ir", "Ir", "Ir", "Ir", "Ir", "Ir", "Ir", "Ir", "Ir", "Ir", "Ir", "Ir", "Ir", "Ir", "Ir", "Ir", "Ir", "Ir", "Ir", "Ir", "Ir", "Ir", "Ir", "Ir", "Ir"], "positions_A": [[-13.396, 0.342, 17.544], [-13.376, 2.244, 19.203], [-13.365, 2.243, 15.868], [-14.999, 3.168, 17.521], [-15.002, 5.102, 19.119], [-15.052, 5.106, 15.736], [-10.075, 0.371, 17.513], [-10.098, 2.241, 19.203], [-10.101, 2.265, 15.829], [-11.727, 3.198, 17.53], [-11.743, 5.134, 19.147], [-11.624, 5.143, 15.857], [-13.374, 6.074, 17.444], [-13.37, 7.95, 19.144], [-13.4, 8.069, 15.835], [-8.448, 3.176, 17.549], [-8.412, 5.055, 19.242], [-8.324, 5.036, 15.865], [-10.012, 6.037, 17.552], [-10.069, 7.962, 19.176], [-10.055, 7.933, 15.886], [-5.119, 3.16, 17.491], [-5.082, 5.03, 19.215], [-5.141, 5.071, 15.873], [-6.744, 5.976, 17.597], [-6.733, 7.937, 19.191], [-6.71, 7.818, 15.872], [-8.397, 8.855, 17.519], [-8.41, 10.781, 19.156], [-8.497, 10.738, 15.861], [-2.355, 5.964, 13.52], [-7.016, 4.514, 13.516], [-3.144, 3.474, 13.48], [-7.615, 1.947, 13.53], [-3.838, 0.994, 13.486], [0.027, -0.074, 13.504], [-8.433, -0.647, 13.512], [-4.613, -1.509, 13.533], [-9.276, -3.237, 13.527], [-2.286, -0.812, 12.297], [-6.888, -2.373, 12.274], [-4.699, 5.262, 12.299], [-9.271, 3.657, 12.295], [-5.429, 2.723, 12.27], [-1.557, 1.73, 12.27], [-9.983, 1.101, 12.274], [-6.155, 0.167, 12.262], [-0.814, 4.282, 12.262], [-3.854, 0.954, 10.914], [-8.443, -0.636, 10.914], [-4.588, -1.59, 10.914], [-9.177, -3.179, 10.914], [-6.974, 4.45, 10.914], [-3.12, 3.497, 10.914], [-1.652, 8.583, 10.914], [-7.708, 1.907, 10.914], [-2.386, 6.04, 10.914], [-5.414, 2.702, 9.607], [-10.003, 1.113, 9.607], [-6.148, 0.159, 9.607], [-0.826, 4.292, 9.607], [-6.883, -2.384, 9.607], [-4.68, 5.245, 9.607], [-1.56, 1.748, 9.607], [-9.269, 3.656, 9.607], [-2.294, -0.795, 9.607], [-6.974, 4.45, 8.162], [0.0, 0.0, 8.162], [-7.708, 1.907, 8.162], [-2.386, 6.04, 8.162], [-8.443, -0.636, 8.162], [-4.588, -1.59, 8.162], [-3.12, 3.497, 8.162], [-9.177, -3.179, 8.162], [-3.854, 0.954, 8.162], [-6.883, -2.384, 7.044], [-1.56, 1.748, 7.044], [-9.269, 3.656, 7.044], [-2.294, -0.795, 7.044], [-10.003, 1.113, 7.044], [-6.148, 0.159, 7.044], [-4.68, 5.245, 7.044], [-0.826, 4.292, 7.044], [-5.414, 2.702, 7.044]]}}, {"contact_thickness": "7 planes", "contact_strains": [0.0414, -0.0294], "area_A2": 94.52, "weight": 0.5, "values": {"electron_barrier_eV": 0.928, "hole_barrier_eV": 0.877, "work_function_of_slab_underside_eV": 5.098, "vacuum_level_change_on_adding_sheet_eV": -0.417, "rigid_work_of_separation_J_per_m2": 1.424, "spacing_between_outer_planes_A": 2.318}, "largest_force_eV_per_A": 0.032, "structure_from_learned_potential": {"cell_A": [[-1.652, 8.583, 0.0], [-9.911, -5.722, 0.0], [0.0, 0.0, 27.64]], "symbols": ["Mo", "Se", "Se", "Mo", "Se", "Se", "Mo", "Se", "Se", "Mo", "Se", "Se", "Mo", "Se", "Se", "Mo", "Se", "Se", "Mo", "Se", "Se", "Mo", "Se", "Se", "Mo", "Se", "Se", "Mo", "Se", "Se", "Ir", "Ir", "Ir", "Ir", "Ir", "Ir", "Ir", "Ir", "Ir", "Ir", "Ir", "Ir", "Ir", "Ir", "Ir", "Ir", "Ir", "Ir", "Ir", "Ir", "Ir", "Ir", "Ir", "Ir", "Ir", "Ir", "Ir", "Ir", "Ir", "Ir", "Ir", "Ir", "Ir", "Ir", "Ir", "Ir", "Ir", "Ir", "Ir", "Ir", "Ir", "Ir", "Ir", "Ir", "Ir", "Ir", "Ir", "Ir", "Ir", "Ir", "Ir", "Ir", "Ir", "Ir", "Ir", "Ir", "Ir", "Ir", "Ir", "Ir", "Ir", "Ir", "Ir"], "positions_A": [[-16.088, -0.649, 18.948], [-16.13, 1.273, 20.584], [-16.131, 1.261, 17.312], [-17.794, 2.264, 18.927], [-17.798, 4.139, 20.615], [-17.814, 4.162, 17.257], [-12.821, -0.681, 18.982], [-12.806, 1.257, 20.614], [-12.791, 1.186, 17.283], [-14.458, 2.185, 18.933], [-14.477, 4.103, 20.579], [-14.532, 4.071, 17.276], [-16.151, 5.076, 18.944], [-16.13, 6.964, 20.64], [-16.056, 6.949, 17.274], [-11.17, 2.215, 18.939], [-11.16, 4.136, 20.556], [-11.202, 4.136, 17.176], [-12.833, 5.051, 18.909], [-12.807, 6.942, 20.604], [-12.842, 6.972, 17.309], [-7.868, 2.243, 18.946], [-7.882, 4.164, 20.574], [-7.818, 4.176, 17.274], [-9.526, 5.109, 18.887], [-9.515, 6.987, 20.577], [-9.545, 7.072, 17.254], [-11.178, 7.951, 18.951], [-11.177, 9.863, 20.604], [-11.167, 9.867, 17.306], [-2.39, 6.107, 14.901], [-7.027, 4.418, 14.906], [-3.167, 3.558, 14.911], [-7.657, 1.852, 14.898], [-3.799, 0.982, 14.909], [0.023, 0.034, 14.871], [-8.413, -0.688, 14.892], [-4.579, -1.592, 14.902], [-9.202, -3.184, 14.868], [-2.289, -0.79, 13.638], [-6.883, -2.392, 13.636], [-4.705, 5.252, 13.642], [-9.262, 3.642, 13.658], [-5.414, 2.702, 13.669], [-1.574, 1.767, 13.658], [-9.984, 1.1, 13.662], [-6.118, 0.148, 13.645], [-0.848, 4.307, 13.66], [-3.854, 0.954, 12.271], [-8.443, -0.636, 12.271], [-4.588, -1.59, 12.271], [-9.177, -3.179, 12.271], [-6.974, 4.45, 12.271], [-3.12, 3.497, 12.271], [-1.652, 8.583, 12.271], [-7.708, 1.907, 12.271], [-2.386, 6.04, 12.271], [-5.414, 2.702, 10.927], [-10.003, 1.113, 10.927], [-6.148, 0.159, 10.927], [-0.826, 4.292, 10.927], [-6.883, -2.384, 10.927], [-4.68, 5.245, 10.927], [-1.56, 1.748, 10.927], [-9.269, 3.656, 10.927], [-2.294, -0.795, 10.927], [-6.974, 4.45, 9.582], [0.0, 0.0, 9.582], [-7.708, 1.907, 9.582], [-2.386, 6.04, 9.582], [-8.443, -0.636, 9.582], [-4.588, -1.59, 9.582], [-3.12, 3.497, 9.582], [-9.177, -3.179, 9.582], [-3.854, 0.954, 9.582], [-6.883, -2.384, 8.194], [-1.56, 1.748, 8.194], [-9.269, 3.656, 8.194], [-2.294, -0.795, 8.194], [-10.003, 1.113, 8.194], [-6.148, 0.159, 8.194], [-4.68, 5.245, 8.194], [-0.826, 4.292, 8.194], [-5.414, 2.702, 8.194], [-8.443, -0.636, 7.0], [-3.12, 3.497, 7.0], [-9.177, -3.179, 7.0], [-3.854, 0.954, 7.0], [-11.563, 2.861, 7.0], [-7.708, 1.907, 7.0], [-4.588, -1.59, 7.0], [-2.386, 6.04, 7.0], [-6.974, 4.45, 7.0]]}, "structure_after_dft": {"cell_A": [[-1.652, 8.583, 0.0], [-9.911, -5.722, 0.0], [0.0, 0.0, 27.64]], "symbols": ["Mo", "Se", "Se", "Mo", "Se", "Se", "Mo", "Se", "Se", "Mo", "Se", "Se", "Mo", "Se", "Se", "Mo", "Se", "Se", "Mo", "Se", "Se", "Mo", "Se", "Se", "Mo", "Se", "Se", "Mo", "Se", "Se", "Ir", "Ir", "Ir", "Ir", "Ir", "Ir", "Ir", "Ir", "Ir", "Ir", "Ir", "Ir", "Ir", "Ir", "Ir", "Ir", "Ir", "Ir", "Ir", "Ir", "Ir", "Ir", "Ir", "Ir", "Ir", "Ir", "Ir", "Ir", "Ir", "Ir", "Ir", "Ir", "Ir", "Ir", "Ir", "Ir", "Ir", "Ir", "Ir", "Ir", "Ir", "Ir", "Ir", "Ir", "Ir", "Ir", "Ir", "Ir", "Ir", "Ir", "Ir", "Ir", "Ir", "Ir", "Ir", "Ir", "Ir", "Ir", "Ir", "Ir", "Ir", "Ir", "Ir"], "positions_A": [[-16.078, -0.646, 18.925], [-16.132, 1.28, 20.55], [-16.114, 1.254, 17.268], [-17.789, 2.271, 18.884], [-17.805, 4.143, 20.57], [-17.819, 4.169, 17.193], [-12.809, -0.702, 18.962], [-12.799, 1.252, 20.568], [-12.776, 1.149, 17.247], [-14.458, 2.178, 18.898], [-14.472, 4.106, 20.531], [-14.543, 4.058, 17.233], [-16.156, 5.078, 18.912], [-16.125, 6.955, 20.607], [-16.04, 6.938, 17.225], [-11.154, 2.208, 18.902], [-11.153, 4.143, 20.502], [-11.197, 4.136, 17.122], [-12.828, 5.063, 18.867], [-12.795, 6.938, 20.581], [-12.854, 6.972, 17.243], [-7.875, 2.24, 18.904], [-7.89, 4.171, 20.525], [-7.787, 4.185, 17.233], [-9.524, 5.116, 18.829], [-9.518, 6.994, 20.522], [-9.545, 7.1, 17.204], [-11.19, 7.962, 18.912], [-11.173, 9.864, 20.575], [-11.169, 9.871, 17.245], [-2.389, 6.113, 14.922], [-7.04, 4.399, 14.915], [-3.153, 3.561, 14.921], [-7.681, 1.834, 14.907], [-3.795, 0.986, 14.92], [0.018, 0.045, 14.872], [-8.438, -0.703, 14.91], [-4.585, -1.601, 14.899], [-9.204, -3.197, 14.863], [-2.291, -0.785, 13.634], [-6.877, -2.393, 13.633], [-4.694, 5.256, 13.647], [-9.257, 3.638, 13.648], [-5.415, 2.703, 13.672], [-1.584, 1.769, 13.65], [-9.983, 1.098, 13.672], [-6.119, 0.15, 13.649], [-0.857, 4.308, 13.673], [-3.854, 0.954, 12.272], [-8.443, -0.636, 12.272], [-4.588, -1.59, 12.272], [-9.177, -3.179, 12.272], [-6.974, 4.45, 12.272], [-3.12, 3.497, 12.272], [-1.652, 8.583, 12.272], [-7.708, 1.907, 12.272], [-2.386, 6.04, 12.272], [-5.414, 2.702, 10.944], [-10.003, 1.113, 10.944], [-6.148, 0.159, 10.944], [-0.826, 4.292, 10.944], [-6.883, -2.384, 10.944], [-4.68, 5.245, 10.944], [-1.56, 1.748, 10.944], [-9.269, 3.656, 10.944], [-2.294, -0.795, 10.944], [-6.974, 4.45, 9.622], [0.0, 0.0, 9.622], [-7.708, 1.907, 9.622], [-2.386, 6.04, 9.622], [-8.443, -0.636, 9.622], [-4.588, -1.59, 9.622], [-3.12, 3.497, 9.622], [-9.177, -3.179, 9.622], [-3.854, 0.954, 9.622], [-6.883, -2.384, 8.204], [-1.56, 1.748, 8.204], [-9.269, 3.656, 8.204], [-2.294, -0.795, 8.204], [-10.003, 1.113, 8.204], [-6.148, 0.159, 8.204], [-4.68, 5.245, 8.204], [-0.826, 4.292, 8.204], [-5.414, 2.702, 8.204], [-8.443, -0.636, 7.044], [-3.12, 3.497, 7.044], [-9.177, -3.179, 7.044], [-3.854, 0.954, 7.044], [-11.563, 2.861, 7.044], [-7.708, 1.907, 7.044], [-4.588, -1.59, 7.044], [-2.386, 6.04, 7.044], [-6.974, 4.45, 7.044]]}}], "notes_on_the_results": {"notes": ["the sheet is chemically bound, by over 1 J/m², so mixed states may lie in its gap, and the barriers only say where the free sheet's edges would lie"]}, "run_times": ["starting structure from the learned potential PET-MAD, 2 runs (84 to 93 atoms): 56 to 87 s each on 16 vCPUs (AMD EPYC, Intel Xeon).", "r²SCAN+rVV10 relaxation in our DFT code, 2 runs (84 to 93 atoms): 417 to 884 s each on 16 vCPUs (AMD EPYC).", "r²SCAN+rVV10 single point in our DFT code, 2 runs (84 to 93 atoms): 139 to 191 s each on 60 vCPUs (Intel Xeon).", "r²SCAN+rVV10 single points on the whole and its two parts in our DFT code, 2 runs (84 to 93 atoms): 240 to 604 s each on 16 vCPUs (AMD EPYC, Intel Xeon).", "single point in r²SCAN+rVV10, in our DFT code, 2 runs (54 to 63 atoms): 85 to 119 s each on 16 vCPUs (AMD EPYC)."]}